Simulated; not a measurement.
{"formula": "Sc4RhCu2Ag", "space_group": "R-3m", "property": "relaxed structure and formation energy", "method": {"name": "r²SCAN", "program": "dft", "known_error": "On alloys and other crystals with few anions or none in our tests, it missed measured formation enthalpies by 0.05 eV per atom and volumes by 1.5% on average. Its competing phases and elements may have used any of our builds. Put on one zero, their energies agreed within 0.13 meV per atom in nine of ten, but about one magnetic run in fifty ended in another state."}, "notes": ["A learned potential took the relaxation's first steps, and DFT finished it. No distortion of lower symmetry was looked for, except any that an order of spins or orbitals brings, so the crystal may be unstable against one.", "The hull is built from a list of measured and predicted phases of these elements, in the same method. Most of those were relaxed by a learned potential and then loosely by DFT, which in a few left the potential's cell as it was.", "In our tests the cohesive energies of 22 transition metals missed by 0.4 eV per atom on average, and a compound carries its elements' errors in proportion.", "The states at the Fermi level are averaged over about 0.1 eV.", "A label such as Sc1 counts that element's sites, in the structure's order.", "The formation energy is relative to hcp Sc (ferromagnetic in r²SCAN, unlike the real metal; the moments lower that metal by about 40 meV per Sc atom), fcc Rh, fcc Cu and fcc Ag.", "Our list of phases has no other structure of this formula, so none was compared."], "values": {"formation_energy_eV_per_atom": -0.456, "energy_above_hull_meV_per_atom": 14, "cohesive_energy_eV_per_atom": 4.48, "band_gap_eV": 0.0, "states_at_fermi_level_per_eV_per_atom": 0.71, "unenhanced_sommerfeld_coefficient_mJ_per_K2_per_mol_of_atoms": 1.66, "density_g_per_cm3": 6.1, "volume_Å3_per_atom": 17.63, "magnetic_order": "none", "dimensions_of_bonding": 3, "is_polar": false, "nearest_neighbours_Å": {"Sc–Rh": 2.73, "Sc–Cu": 2.77, "Sc–Ag": 2.88}, "neighbours": {"Sc1": "1 Rh at 2.73 Å, 4 Cu (3 at 2.80 and 1 at 2.93 Å), 3 Ag at 2.88 Å and 6 Sc (3 at 3.27 and 3 at 3.41 Å)", "Sc2": "4 Cu (1 at 2.77 and 3 at 2.88 Å), 3 Rh at 2.81 Å, 1 Ag at 2.93 Å and 6 Sc (3 at 3.18 and 3 at 3.27 Å)", "Rh": "8 Sc (2 at 2.73 and 6 at 2.81 Å) and 6 Cu at 3.29 Å", "Cu": "8 Sc at 2.77 to 2.93 Å, 3 Ag at 3.27 Å and 3 Rh at 3.29 Å", "Ag": "8 Sc (6 at 2.88 and 2 at 2.93 Å) and 6 Cu at 3.27 Å"}, "lowest_mixture_of_other_formulas": [{"formula": "Sc2RhCu", "space_group": "Pmma", "share_of_atoms": 0.5, "formation_energy_eV_per_atom": -0.671, "structure_is_from": "Alexandria"}, {"formula": "ScAg", "space_group": "Pm-3m", "share_of_atoms": 0.25, "formation_energy_eV_per_atom": -0.266, "structure_is_from": "the Materials Project"}, {"formula": "ScCu", "space_group": "Pm-3m", "share_of_atoms": 0.25, "formation_energy_eV_per_atom": -0.27, "structure_is_from": "the Materials Project"}], "energy_above_that_mixture_meV_per_atom": 14}, "structure": {"cell": {"a": 4.637, "c": 22.724}, "sites": [["Sc", "6c", 0, 0, 0.1201], ["Sc", "6c", 0, 0, 0.3711], ["Rh", "3a", 0, 0, 0], ["Cu", "6c", 0, 0, 0.2491], ["Ag", "3b", 0, 0, 0.5]], "relaxed_in": "r²SCAN", "before_relaxation": {"source": "a calculated one from the Alexandria database", "space_group": "R-3m", "cell": {"a": 4.672, "c": 22.886}, "sites": [["Sc", "6c", 0, 0, 0.1199], ["Sc", "6c", 0, 0, 0.3708], ["Rh", "3a", 0, 0, 0], ["Cu", "6c", 0, 0, 0.2484], ["Ag", "3b", 0, 0, 0.5]]}}, "notes_on_the_results": {"notes": ["No lower state came from starting with parallel or opposed spins."]}, "run_times": {"relaxation_and_ground_state": ["The learned potential PET-MAD, first guess at the structure, which DFT may not use (8 atoms): 9 s on 4 vCPUs (AMD EPYC).", "r²SCAN single point, 16 runs: from 6 s (8 atoms, 64 k-points, spin-polarised) to 27 s (16 atoms, 128 k-points, spin-polarised, light settings) on 4 vCPUs (AMD EPYC), summing to 3.9 min.", "r²SCAN relaxation (8 atoms, 256 k-points, 5 steps): 13 s on 4 vCPUs (AMD EPYC).", "r²SCAN single point with band energies (8 atoms, 392 k-points, bands at 154 k-points): 8 s on 16 vCPUs (AMD EPYC).", "Together these used 19 vCPU-minutes."]}}